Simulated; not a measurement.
{"formula": "PbMgI4", "space_group": "C2/m", "property": "refractive index and optical absorption", "method": {"name": "r²SCAN with spin–orbit coupling, by independent particles, with the shift that would give HSE06's gap without the coupling, and without excitons, local fields or phonons", "program": "dft", "known_error": "In our tests it missed 15 measured gaps of compounds of Tl, Pb or Bi by 0.4 eV on average, mostly too low, and eight refractive indices were 4% too high."}, "notes": ["Each transition is smeared by 0.1 eV, which limits how well an onset is placed.", "Local fields would lower the index and the absorption most for light polarised perpendicular to its layers. In our tests on four layered semiconductors, that index less the one within the layers was 0.2 to 0.6 too high, so a large birefringence may be half the real one, and a small one many times too small or of the wrong sign.", "In our tests on five halides of Tl or Pb, HSE06's gap with the coupling was 0.4 to 1.0 eV narrower than the measured one.", "The remaining notes are on the crystal's structure and ground state.", "Without spin–orbit coupling, the gap in r²SCAN+rVV10 of a halide of Tl or Pb is typically about 10% too narrow.", "With spin–orbit coupling a gap in r²SCAN+rVV10 is usually too narrow, so it needn't be nearer the real one than the gap without."], "values": {"refractive_index_at_long_wavelengths": 2.34, "electronic_permittivity": 5.47, "refractive_index_at_589_nm": 2.55, "refractive_index_at_589_nm_by_polarisation": {"at 17° from a": 2.43, "along b": 2.57, "at 11° from c": 2.64}, "birefringence_at_long_wavelengths": 0.154, "birefringence_at_589_nm": 0.209, "abbe_number": null, "onset_of_direct_absorption_at_1_per_μm_eV": 2.72, "onset_above_band_gap_eV": 0.21, "onset_of_direct_absorption_at_10_per_μm_eV": 3.01, "direct_absorption_at_589_nm_per_μm": 0, "efficiency_of_an_ideal_solar_cell_0.5_μm_thick_by_direct_absorption_percent": 7.6}, "structure": {"cell": {"a": 15.716, "b": 4.324, "c": 7.744, "beta": 118.03}, "sites": [["Pb", "2a", 0, 0, 0], ["Mg", "2d", 0, 0.5, 0.5], ["I", "4i", 0.1228, 0, 0.7651], ["I", "4i", 0.3715, 0, 0.6777]], "relaxed_in": "r²SCAN+rVV10", "starting_structure": "a calculated one from the Alexandria database"}, "ground_state": {"method": "r²SCAN+rVV10", "program": "dft", "energy_above_hull_meV_per_atom": 20, "magnetic_order": "none"}, "notes_on_the_results": {"notes": ["Every transition is moved up by 0.30 eV, which without the coupling would make the least direct gap 3.50 eV, as in HSE06. The coupling narrows r²SCAN's least direct gap by 0.80 eV, to 2.40 eV, which the shift makes 2.70 eV. It narrows r²SCAN's band gap by 0.73 eV, and the same change turns the 3.24 eV in HSE06 into 2.51 eV.", "Some polarisation reaches 1 per μm at 2.70 eV, and at 2.80 eV all of them do, a spread of 0.10 eV. The first polarisation lies along b and the last at 8° from a, 90° apart.", "Up to 10 eV, the mean ε₂, smoothed by 0.1 eV, has peaks of 5.7 at 3.8 eV, 6.4 at 5.6 eV and 6.2 at 7.8 eV.", "The mean index rises by 0.2400 from 656 to 486 nm, for an Abbe number of 6.5, which doesn't count, since the crystal absorbs at or near those wavelengths.", "Sunlight (AM1.5G) offers 6.1 mA/cm² above the band gap of 2.51 eV, of which a film 500 nm thick on a mirror, with no reflection at its front, absorbs 3.7 by direct transitions. With only the radiative loss of a perfect absorber with that gap, a film's efficiency would be 7.6%.", "Without the coupling, by the same functional and shift, absorption would reach 1 per μm at 3.58 eV, which is 0.34 eV above its band gap of 3.24 eV; the spread between polarisations would be 0.21 eV; the index at 589 nm would be 2.42; the Abbe number would be 12.2; a film's efficiency would be 0.9%."]}, "run_times": {"this_property": ["r²SCAN single point, 2 runs (6 atoms): 8 s (48 k-points) and 31 s (200 k-points) on 4 vCPUs (Intel Xeon).", "r²SCAN single point with band energies, 2 runs (6 atoms, 48 k-points): 16 s (bands at 28 k-points) and 21 s (bands at 92 k-points) on 4 vCPUs (Intel Xeon).", "HSE06 single point with band energies (6 atoms, 48 k-points, bands at 6 k-points): 23 s on 16 vCPUs (Intel Xeon).", "r²SCAN+SOC single point with band energies (6 atoms, 48 k-points, with a search for the band edges over many further k-points): 16 s on 16 vCPUs (Intel Xeon).", "r²SCAN+SOC single point with independent-particle optics (6 atoms, 72 k-points, 1,944-point k-mesh for the optics, 172 bands): 8.5 min on 16 vCPUs (Intel Xeon).", "r²SCAN single point with independent-particle optics (6 atoms, 72 k-points, 1,944-point k-mesh for the optics, 86 bands): 59 s on 16 vCPUs (Intel Xeon).", "r²SCAN single point with independent-particle optics (6 atoms, 80 k-points, 86 bands, k·p interpolation between the k-points): 79 s on 4 vCPUs (Intel Xeon).", "Together these used 2.9 vCPU-hours."]}}